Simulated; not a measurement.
{"formula": "K2LiInF6", "space_group": "Fm-3m", "property": "refractive index and optical absorption", "method": {"name": "r²SCAN by independent particles, moved to HSE06's gap, without excitons, local fields, phonons or spin–orbit coupling", "program": "dft", "known_error": "In our tests on 54 crystals with direct gaps over 1.2 eV, it missed the refractive index measured below the gap by 3% on average, while Abbe numbers were about a quarter too high, and absorption near the edge was often only half the measured."}, "notes": ["The onsets rest on HSE06's gap, which is too narrow in such halides, and leave out excitons, which lower a real edge and so take back part of that error. In our tests on five, that gap lay from 1.5 eV under the measured edge of absorption to 0.3 above it.", "The remaining notes are on the crystal's structure and ground state.", "The gap of a halide in r²SCAN is typically 25 to 35% too narrow, by our tests."], "structure": {"cell": {"a": 8.207}, "sites": [["K", "8c", 0.25, 0.25, 0.25], ["Li", "4a", 0, 0, 0], ["In", "4b", 0.5, 0.5, 0.5], ["F", "24e", 0.2477, 0, 0]], "relaxed_in": "r²SCAN", "starting_structure": "a calculated one from the Materials Project"}, "values": {"refractive_index_at_long_wavelengths": 1.45, "electronic_permittivity": 2.1, "refractive_index_at_589_nm": 1.45, "abbe_number": 96, "onset_of_direct_absorption_at_1_per_μm_eV": 8.21, "onset_above_band_gap_eV": 0.34, "onset_of_direct_absorption_at_10_per_μm_eV": 8.43, "direct_absorption_at_589_nm_per_μm": 0, "efficiency_of_an_ideal_solar_cell_0.5_μm_thick_by_direct_absorption_percent": 0.0}, "ground_state": {"method": "r²SCAN", "program": "dft", "energy_above_hull_meV_per_atom": 0, "magnetic_order": "none"}, "notes_on_the_results": {"notes": ["Every transition is moved up by 1.33 eV, which makes the least direct gap 7.87 eV, as in HSE06. That is also its band gap.", "The transition across r²SCAN's least direct gap, at Γ, is forbidden or nearly so: its Kane energy 2|p|²/m is under 0.01 eV. The first transition at that point whose mean Kane energy is 1 eV or more lies 0.35 eV higher.", "Direct absorption that is under 1 per μm, but can still matter in a thick piece, begins at the least direct gap of 7.87 eV.", "Up to 15 eV, the mean ε₂, smoothed by 0.1 eV, has peaks of 1.3 at 9.4 eV, 1.9 at 11.8 eV and 1.9 at 12.6 eV."]}, "run_times": {"this_property": ["HSE06 single point (10 atoms, 4×4×4 k-mesh): 11 s on 16 vCPUs (AMD EPYC).", "r²SCAN single point with independent-particle optics (10 atoms, 5×5×5 k-mesh, 73 bands, k·p interpolation between the k-points): 16 s on 4 vCPUs (AMD EPYC).", "r²SCAN single point with independent-particle optics (10 atoms, 5×5×5 k-mesh, 1 k-point for the optics, 23 empty bands): 5 s on 4 vCPUs (AMD EPYC).", "Together these used 4.3 vCPU-minutes."]}}